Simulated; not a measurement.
{"formula": "Gd2HfO5", "space_group": "C2/c", "property": "Bader charges", "method": {"name": "r²SCAN, with Bader's analysis of the density", "program": "our DFT code", "known_error": "In our tests on over 100 crystals, our DFT code's and VASP's mean charges of an element differed by 0.01 e in the median, and by about 0.3 e at most, in perchlorates, where our DFT code's match a calculation with all the electrons."}, "notes": ["A Bader charge is not an oxidation state: in a salt it's usually smaller, and in an alloy it also counts how the atoms share the space.", "Our own script averages the atoms' charges, and gives any maximum of the density on a bond between two like atoms of a non-metal or metalloid to those atoms.", "The values leave out spin–orbit coupling.", "The remaining notes are on the crystal's structure and ground state.", "The gap in r²SCAN is typically 20 to 30% too narrow, by our tests.", "r²SCAN can choose the wrong magnetic order, or give one to a crystal that really has none."], "caution": "The crystal's structure or ground state is in some doubt; see the notes after the results.", "structure": {"cell": {"a": 12.011, "b": 5.507, "c": 7.67, "beta": 113.87}, "sites": [["Gd", "8f", 0.1426, 0.4878, 0.2624], ["Hf", "4a", 0, 0, 0], ["O", "4e", 0, 0.1704, 0.25], ["O", "8f", 0.0761, 0.3221, 0.9624], ["O", "8f", 0.1711, 0.1599, 0.6421]], "relaxed_in": "r²SCAN", "starting_structure": "a calculated one from the Alexandria database"}, "values": {"mean_charges_e": {"Gd": 2.14, "Hf": 2.71, "O": -1.4}, "mean_basin_volumes_Å3": {"Gd": 15.3, "Hf": 10.0, "O": 15.1}}, "ground_state": {"method": "r²SCAN", "program": "our DFT code", "energy_above_hull_meV_per_atom": 60, "magnetic_order": "antiferromagnetic"}, "notes_on_the_results": {"notes": ["The remaining notes are on the crystal's structure and ground state.", "Another structure of this formula, one from the Materials Project in space group Pnma, lies 11 meV per atom below the crystal."]}, "run_times": {"this_property": ["Our DFT code, r²SCAN single point with Bader charges (16 atoms, 200 k-points, spin-polarised): 56 s on 16 vCPUs (AMD EPYC)."]}}